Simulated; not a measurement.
{"title": "Si in place of In, by its depth in InP(111)A-2×2", "sort": "surface segregation", "process": "epitaxy on InP from the vapour, or its doping, pretreatment or contamination", "equation": "Si (deep) + In (shallow) → Si (shallow) + In (deep)", "surface": "InP(111)A-2×2: one In vacancy in each 2×2 unit. It is clean.", "series": [{"series": "surface segregation, as the face changes (dopant: Si; its sublattice: cation sites; crystal: InP; cover: none)", "what_changes": "the face", "here": "(111)A-2×2"}, {"series": "surface segregation, as the crystal changes (dopant: Si; its sublattice: cation sites; face: (111)A-2×2; cover: none)", "what_changes": "the crystal", "here": "InP"}, {"series": "surface segregation, as the dopant changes (its sublattice: cation sites; crystal: InP; face: (111)A-2×2; cover: none)", "what_changes": "the dopant", "here": "Si"}], "method": {"slab": "The slab has 10 atomic layers, and was built at the bulk's r²SCAN+rVV10 lattice constants. Its lowest two layers are held, as is the underside's ending of H on three dangling bonds in four. The top's reconstruction and cover were chosen, and weren't tested against others. The dopant was relaxed from the lattice's sites, and from those with four neighbours in the lattice also with one bond stretched. No other form, such as an interstitial, was searched for. For this record DFT relaxed all but the 33 held atoms of the slab's 126 (In₅₆SiP₆₀H₉), in a periodic cell of 14.42 by 14.42 Å at 60° (1.80 nm²) that is 27.5 Å high.", "dft": "Plane-wave PAW DFT in our DFT code, with a cutoff of 510 eV (around which the plane waves fade out), a 2×2 mesh of k-points shifted from Γ by 0.5 and 0.5 of a step, Gaussian smearing of 0.02 eV and a dipole correction. Structures were converged on r²SCAN+rVV10's own forces, to 0.03 eV/Å unless a doubt says otherwise, by our optimiser, in which a learned potential only chooses the next point. Each energy is then a single point with a search for lower electronic states, magnetic ones included. The values in HSE06-D3(BJ), rev-vdW-DF2 and RPBE are such single points on r²SCAN+rVV10's structures, and not those methods' own minima or saddles. RPBE has no dispersion term, so can put a state that dispersion binds, as it does a large adsorbed molecule, far too high. The values on a finer k-mesh are single points on the same structures.", "search": "Each slab was relaxed by DFT from the built lattice, with no search for rebuilt forms, so a lower form may exist.", "warnings": "The optimiser's points go through the program's interface for dynamics, which can warn of a trajectory's energy whenever the search jumps to an unrelated structure. A real change of electronic state at a given structure shows against its single point, and is then listed as a doubt."}, "known_errors": ["This sort of step missed our check against measurements. Against 6 measured segregation enthalpies on Si(001) and Ge(001), r²SCAN+rVV10 was off by 0.29 eV on average (53% of their mean size), and too low in 4. On the same structures the error was 0.30 eV (53%) in HSE06-D3(BJ), 0.26 eV (47%) in rev-vdW-DF2, 0.28 eV (51%) in RPBE. Of 9 differences over 0.3 eV between those cases, r²SCAN+rVV10 had the right sign in 8, and was off by 0.39 eV (72%) on average. The references are all one laboratory's, from growth that may not have reached equilibrium, and no compound was checked.", "On our structures, mostly of non-metals, VASP's single points repeated 133 of r²SCAN+rVV10's barriers to 0.008 eV on average (1% of their mean size), and 159 reaction energies to 0.012 eV (1%). A finer k-mesh moved such values by under 0.01 eV on average (under 1%), and by 0.17 eV at most.", "Segregation energies can depend more on the k-mesh than that average, where the dopant gives a carrier. A dopant can also give its carrier to the surface's own states, and its energy then needn't have levelled off by the deep reference's layer.", "Energies are electronic ones, extrapolated to no smearing, with no zero-point, thermal or entropy terms and no spin–orbit coupling. They hold for this slab and coverage, and the slab's size wasn't varied for this case."], "doubts": ["Some of these results are doubtful; see the notes after them."], "values": [{"quantity": "segregation energy to the top atomic layer", "definition": "The neutral slab's energy with the Si atom there, less that with it in the fifth atomic layer, so it's negative where the shallower site is favoured. There is one Si atom to 180 Å² of the face, so neither state is the dilute bulk's. Where a layer has several such sites, the lowest counts. A state whose carrier was spread out was also relaxed from the structure and moments of one in which it's trapped.", "eV": {"r²SCAN+rVV10": -0.44, "HSE06-D3(BJ)": -0.51, "rev-vdW-DF2": -0.05, "RPBE": -0.22, "r²SCAN+rVV10 on a finer k-mesh": -0.38}, "agreement": "The slab's 3 methods with dispersion agree on the sign, and span 0.46 eV, or 105% of r²SCAN+rVV10's value. RPBE, without dispersion, has the same sign as r²SCAN+rVV10."}, {"quantity": "segregation energy to the third atomic layer", "definition": "As for the value before, at this site.", "eV": {"r²SCAN+rVV10": -0.35, "HSE06-D3(BJ)": -0.36, "rev-vdW-DF2": -0.1, "RPBE": -0.25, "r²SCAN+rVV10 on a finer k-mesh": -0.29}, "agreement": "The slab's 3 methods with dispersion agree on the sign, and span 0.26 eV, or 74% of r²SCAN+rVV10's value. RPBE, without dispersion, has the same sign as r²SCAN+rVV10."}], "notes": ["In HSE06-D3(BJ) the total moment of the state “Si in the fifth atomic layer” doesn't fit the number of electrons, since levels are partly filled over the k-points. A state with a gap may lie lower in that method."], "states": {"about": "All of these are r²SCAN+rVV10's, unless a key names another method. An atom's number is its place in the cell, and a bonded neighbour is any atom within about 1.3 times the sum of the covalent radii, which at a saddle can be a mere contact. Atoms' moments are Hirshfeld's. A slab's gap and edges are those of the whole thin slab at its k-points, surface states and underside included, so they aren't the material's own. Those points omit Γ, so they can overstate even the slab's gap, and serve only to compare states. The dipole is the whole cell's, and is positive where its positive end is on top.", "each": [{"state": "Si in the top atomic layer", "formula": "In₅₆SiP₆₀H₉", "forms_relaxed_by_dft": 1, "bonded_neighbours_Å": {"Si4": "P13 2.25, P17 2.25, P14 2.33"}, "bader_charges_e": {"Si4": 1.38}, "moments_muB": {"cell": 1.0, "Si4": 0.52}, "gap_eV": {"r²SCAN+rVV10": 0.93, "HSE06-D3(BJ)": 1.19}, "band_edges_from_the_vacuum_eV": {"r²SCAN+rVV10": {"highest_filled": -4.16, "lowest_empty": -3.23}, "HSE06-D3(BJ)": {"highest_filled": -4.25, "lowest_empty": -3.06}}, "dipole_e_Å": 0.09, "positions_Å": "Si4 9.71 4.16 21.45; P13 10.52 2.09 21.08; P14 7.42 4.16 21.04; P17 10.52 6.23 21.08"}, {"state": "Si in the third atomic layer", "formula": "In₅₆SiP₆₀H₉", "forms_relaxed_by_dft": 4, "bonded_neighbours_Å": {"Si25": "P13 2.22, P39 2.31, P35 2.31, P37 2.33"}, "bader_charges_e": {"Si25": 1.94}, "moments_muB": {"cell": 1.0, "In3": 0.5}, "gap_eV": {"r²SCAN+rVV10": 0.58, "HSE06-D3(BJ)": 0.8}, "band_edges_from_the_vacuum_eV": {"r²SCAN+rVV10": {"highest_filled": -3.87, "lowest_empty": -3.29}, "HSE06-D3(BJ)": {"highest_filled": -3.89, "lowest_empty": -3.08}}, "dipole_e_Å": -0.03, "positions_Å": "P13 10.70 1.82 20.59; Si25 10.83 2.10 18.39; P35 11.91 0.20 17.64; P37 8.64 2.09 17.62; P39 11.92 3.99 17.64"}, {"state": "Si in the fifth atomic layer", "formula": "In₅₆SiP₆₀H₉", "forms_relaxed_by_dft": 3, "bonded_neighbours_Å": {"Si49": "P37 2.29, P59 2.30, P63 2.31, P60 2.31"}, "bader_charges_e": {"Si49": 1.88}, "gap_eV": {"r²SCAN+rVV10": 0.0, "HSE06-D3(BJ)": 0.0}, "dipole_e_Å": 0.04, "positions_Å": "P37 8.40 2.09 17.35; Si49 8.40 2.09 15.05; P59 9.50 0.19 14.35; P60 6.23 2.08 14.27; P63 9.50 3.97 14.27"}]}, "notes_on_the_results": {"doubts": ["In the deep reference the dopant's carrier is spread out, while with the dopant in some shallower sites it's trapped on one other atom. Those values include that trapping, which a hybrid tends to favour."]}, "run_times": ["r²SCAN+rVV10 relaxation in our DFT code, with the learned potential PET-MAD choosing the steps, 8 runs (126 atoms): 993 to 5,202 s each on 32 vCPUs (AMD EPYC, Intel Xeon).", "r²SCAN+rVV10 single point in our DFT code, with a search for lower electronic states, 8 runs (126 atoms): 162 to 612 s each on 32 vCPUs (AMD EPYC, Intel Xeon).", "rev-vdW-DF2 single point in our DFT code, with a search for lower electronic states, 3 runs (126 atoms): 97 to 153 s each on 32 vCPUs (AMD EPYC).", "RPBE single point in our DFT code, with a search for lower electronic states, 3 runs (126 atoms): 102 to 353 s each on 32 vCPUs (AMD EPYC, Intel Xeon).", "HSE06-D3(BJ) single point in our DFT code, with a search for lower electronic states, 2 runs (126 atoms): 687 to 983 s each on 60 vCPUs (AMD EPYC).", "r²SCAN+rVV10 single point in our DFT code, with a search for lower electronic states, 3 runs (126 atoms): 475 to 686 s each on 60 vCPUs (AMD EPYC).", "HSE06-D3(BJ) single point in our DFT code, with a search for lower electronic states (126 atoms): 33 s on one H100."]}